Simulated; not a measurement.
{"case": "W in place of Ti at the interface of C54-TiSi₂(010) on Si(001)", "method": "The results below are calculated by density functional theory, and not measured. Each follows the name of its functional. The learned potential PET-MAD relaxed 223 starting structures. From its lowest, r²SCAN in our DFT code (PAW, 500 eV, Gaussian smearing of 0.1 eV) relaxed 16 to 0.02 eV/Å on a shifted 3×3 k-mesh, and gave the listed sites' values on 5×5. The slab has a dipole correction. Its two ends are held, at the distance that PET-MAD's relaxation or else the clean cell gave, unless r²SCAN's stress across it was over 0.3 GPa and so reset that. HSE06, also in our DFT code, ran on the whole cell at r²SCAN's structures. Its value is its difference from r²SCAN on 3×3, added to r²SCAN's. Taking that on 2×2 instead moves the energies and shifts that are given by up to 0.04 eV. For 2 of HSE06's sites our DFT code warned that a state with a gap or unpaired electrons might lie lower, which wasn't pursued. Band edges are the bulk crystal's in the same functional, placed in the cell by the potential at its atoms. For the lower density, only each region's lowest site, and any undistorted rival of a distorted one, were relaxed again by r²SCAN in a wider cell, with spin where they had it and values on 3×3. The meshes leave a change of under about 0.03 eV between the densities unresolved. A site has spin only where a moment is given. Nothing has spin–orbit coupling.", "check_against_measurements": "This method failed its check against measurements: r²SCAN missed 14 segregation and partition energies at silicides and germanides by 0.46 eV (root mean square), against 0.28 eV for guessing zero, though nearly all of those rest on one study each and about half weren't at equilibrium. Its shifts at the lowest site missed 22 measured changes in the effective barrier, mostly at unknown densities of dopant, by 0.26 eV, against 0.29 eV for guessing no change, and had the right sign for only 11 of the 15 that were 0.1 eV or more. No measurement tested the segregation energy from the semiconductor's interior, which site is lowest, the barriers themselves, or any value in HSE06 or at the lower density.", "numerical_checks": "In 24 cases at contacts, r²SCAN single points in VASP came within 0.08 eV of our DFT code's for one segregation energy each and any shift, and a finer k-mesh moved those by up to 0.04 eV. A longer search found no lower site for that energy but for a form of Se in Si that only a dense sheet can take. A slab thinner by a fifth moved four dopants' energies at one contact by up to 0.07 eV from the semiconductor's interior and 0.13 eV from the metal's.", "limits": "This is one ordered interface at 0 K, with one dopant atom in each cell. It has no steps, dislocations, vacancies, clusters or second phases, which can dominate a real sample, and nothing tests whether so much of the dopant would dissolve.", "interface": "Calculated figures here are r²SCAN's, unless another method is named. C54-TiSi₂ (space group Fddd, with a = 8.23, b = 4.78 and c = 8.52 Å before straining) is laid with its (010) face on Si(001), and its [1 0 0] direction along the semiconductor's [3 1 0]. The semiconductor has r²SCAN's own lattice, and the contact is strained to fit it, by +4.6% along that direction and +1.0% across it. That leaves it under a mean tension of 5.6 GPa, which a relaxed film lacks. That stress lowers a dopant's energy inside the contact by about 0.17 eV for each 5 Å³ that it adds, and does the opposite for one that shrinks the crystal. This orientation was picked because it fits a small cell, and needn't be the one in which a real film grows. The Si ends in a plane of 5 Si, with 1 bond between those atoms. The next plane has 1 Ti, and the one over it 4 Si and 2 Ti. The bonds from the semiconductor to the contact, up to 1.2 times the sum of the covalent radii, are 18 Si–Ti of 2.52 to 3.15 Å and 6 Si–Si of 2.41 to 2.45 Å. The slab has 29 Å of the semiconductor under 17 Å of the contact. The contact's far face is held on the strained crystal's sites, and is bare. The clean slab is calculated without spin, though r²SCAN would give that face moments of up to 0.5 μB an atom. Hydrogen closes every bond of the semiconductor's far face. The learned potential PET-MAD searched over where each crystal ends and how the two lie, with single atoms of Ti and Si added or removed, and r²SCAN relaxed 10 of its lowest structures. The lowest of those was taken. Short anneals with that potential then found no lower arrangement of the same atoms. The search may have missed a lower structure, and kept only abrupt ones, so any mixing or further reaction of the two crystals is left out. The structure wasn't compared with a measured one.", "definitions": "The segregation energy is that of the cell with W on the lowest site found at the interface, less that with it on the lowest found in one side's interior, both in place of Ti. It is negative where the dopant prefers the interface, which reaches from about 3.4 Å under the boundary to 4.2 Å over it. The boundary is the height at which Si, below, meets C54-TiSi₂. The energies in sites count from that lowest site at the interface. Every cell is neutral and has one dopant, so in an interior too the dopants form a sheet. Its carriers can pass to the other side, 1 to 2 nm away, so that reference isn't a bulk crystal's at a set Fermi level. The shift is the doped cell's barrier for electrons less the clean cell's, from the electrostatic potential at the deep atoms of each side, so that it includes any band bending in the first 1 to 2 nm. The barrier for holes changes by as much the other way. A barrier lies between the Fermi level and a band edge of bulk Si, and is negative where the Fermi level is in that band. W was also tried in place of Si or as an interstitial, with DFT only where the potential put that near the lowest. Sites that replace different atoms are compared at the chemical potentials that the crystals Si and TiSi₂ set.", "warnings": ["In r²SCAN the fit leaves C54-TiSi₂ under a mean tension of 5.6 GPa, which can move a misfitting dopant's energy there by tenths of an eV from a relaxed film's."], "dopant_density_in_1e14_per_cm2": 1.35, "segregation_energy_eV": {"from the interior of C54-TiSi₂": {"r2SCAN": 0.09, "HSE06": 0.01}}, "electron_barrier_shift_eV": {"r2SCAN": 0.03, "HSE06": 0.04}, "lowest_site_at_the_interface": {"relaxed_in": "r2SCAN", "place": "the second atomic layer of C54-TiSi₂", "sort": "in place of Ti", "height_over_the_boundary_A": 1.3, "neighbours": "9 Si at 2.45 to 2.76 Å and 3 Ti at 3.15 to 3.37 Å", "replaces_atom": 136}, "barriers_eV": {"r2SCAN": {"clean": {"for electrons": 0.27, "for holes": 0.51}, "doped": {"for electrons": 0.3, "for holes": 0.48}}, "HSE06": {"clean": {"for electrons": 0.38, "for holes": 0.77}, "doped": {"for electrons": 0.42, "for holes": 0.73}}}, "at_a_lower_density_in_r2SCAN": {"dopant_density_in_1e14_per_cm2": 0.67, "segregation_energy_eV": {"from the interior of C54-TiSi₂": 0.08}, "electron_barrier_shift_eV": 0.02, "neighbours_at_the_interface": "9 Si at 2.45 to 2.78 Å and 3 Ti at 3.14 to 3.35 Å"}, "over_all_sorts_of_site_in_r2SCAN": {"lowest_sort": {"at the interface": "in place of Ti", "inside Si": "as an interstitial", "inside C54-TiSi₂": "in place of Ti"}, "segregation_energy_eV": {"from the interior of Si": -3.99, "from the interior of C54-TiSi₂": 0.09}, "electron_barrier_shift_eV": 0.03}, "sites": [{"relaxed_in": "r2SCAN", "place": "the interior of Si", "sort": "as an interstitial", "height_over_the_boundary_A": -15.0, "neighbours": "10 Si at 2.44 to 2.75 Å", "counts_as_the_interface": false, "energy_eV": {"r2SCAN": 3.99}}, {"relaxed_in": "r2SCAN", "place": "the second atomic layer of C54-TiSi₂", "sort": "in place of Ti", "height_over_the_boundary_A": 1.3, "neighbours": "9 Si at 2.45 to 2.76 Å and 3 Ti at 3.15 to 3.37 Å", "replaces_atom": 136, "counts_as_the_interface": true, "energy_eV": {"r2SCAN": 0.0, "HSE06": 0.0}, "electron_barrier_shift_eV": {"r2SCAN": 0.03, "HSE06": 0.04}}, {"relaxed_in": "r2SCAN", "place": "the third atomic layer of C54-TiSi₂", "sort": "in place of Ti", "height_over_the_boundary_A": 2.5, "neighbours": "9 Si at 2.53 to 2.85 Å and 4 Ti at 2.96 to 3.32 Å", "replaces_atom": 137, "counts_as_the_interface": true, "energy_eV": {"r2SCAN": 0.45}, "electron_barrier_shift_eV": {"r2SCAN": -0.04}}, {"relaxed_in": "r2SCAN", "place": "the third atomic layer of C54-TiSi₂", "sort": "in place of Ti", "height_over_the_boundary_A": 2.5, "neighbours": "9 Si at 2.53 to 2.71 Å and 4 Ti at 3.20 to 3.64 Å", "replaces_atom": 122, "largest_move_of_another_atom_A": 0.7, "counts_as_the_interface": true, "energy_eV": {"r2SCAN": 0.54}, "electron_barrier_shift_eV": {"r2SCAN": 0.06}}, {"relaxed_in": "r2SCAN", "place": "the fourth atomic layer of C54-TiSi₂", "sort": "in place of Ti", "height_over_the_boundary_A": 3.6, "neighbours": "10 Si at 2.53 to 3.17 Å and 4 Ti at 3.18 to 3.39 Å", "replaces_atom": 142, "counts_as_the_interface": true, "energy_eV": {"r2SCAN": 0.27}, "electron_barrier_shift_eV": {"r2SCAN": 0.01}}, {"relaxed_in": "r2SCAN", "place": "the interior of C54-TiSi₂", "sort": "in place of Ti", "height_over_the_boundary_A": 7.2, "neighbours": "10 Si at 2.58 to 2.89 Å and 4 Ti at 3.26 to 3.27 Å", "replaces_atom": 152, "counts_as_the_interface": false, "energy_eV": {"r2SCAN": -0.02}}, {"relaxed_in": "r2SCAN", "place": "the interior of C54-TiSi₂", "sort": "in place of Ti", "height_over_the_boundary_A": 9.5, "neighbours": "10 Si at 2.58 to 2.89 Å and 4 Ti at 3.27 to 3.28 Å", "replaces_atom": 156, "counts_as_the_interface": false, "energy_eV": {"r2SCAN": -0.09, "HSE06": -0.01}}], "change_in_an_electrons_potential_energy": {"about": "In r²SCAN, with the dopant on that lowest site: the median over the other atoms in slices of 4 Å, against the deep atoms of Si.", "height_over_the_boundary_A": [-29, -26, -22, -18, -14, -10, -6, -2, 2, 6, 10, 14, 17], "eV": [0.0, 0.0, 0.0, 0.0, 0.0, 0.0, 0.0, -0.01, -0.06, -0.03, -0.03, -0.03, -0.03]}, "structures": {"about": "Cartesian positions in Å, both relaxed in r²SCAN. The doped one has the lowest site at the interface, and began from PET-MAD's relaxed structure. Atoms count from 1.", "cell": [[3.8496, 7.6993, 0.0], [-7.6993, 3.8496, 0.0], [0.0, 0.0, 59.586]], "boundary_z": 36.43, "held_atoms": [1, 2, 9, 10, 17, 18, 25, 26, 33, 34, 41, 42, 43, 44, 45, 46, 47, 48, 49, 50, 173, 174, 175, 176, 177, 178, 200, 201, 202, 203, 204, 205], "clean": ["Si -3.531 3.839 7.873", "Si -3.879 5.763 9.159", "Si -1.948 1.913 10.519", "Si -1.911 3.838 11.879", "Si -3.836 11.537 13.239", "Si 0.011 1.913 14.600", "Si -1.914 9.612 15.961", "Si -5.763 3.837 17.322", "Si -3.531 7.689 7.875", "Si -3.879 9.614 9.160", "Si -1.949 5.763 10.519", "Si -1.911 7.688 11.878", "Si 0.014 3.838 13.239", "Si 0.011 5.762 14.600", "Si -5.763 5.762 15.961", "Si -5.763 7.687 17.322", "Si -7.380 3.839 7.875", "Si -0.028 1.913 9.161", "Si -1.948 9.613 10.519", "Si -5.760 3.838 11.879", "Si 0.014 7.687 13.239", "Si 0.011 9.612 14.600", "Si 1.936 5.762 15.961", "Si 1.936 7.686 17.322", "Si 0.321 3.838 7.875", "Si -0.029 5.763 9.159", "Si -5.798 5.763 10.520", "Si -5.761 7.688 11.879", "Si -3.836 3.838 13.240", "Si -3.839 5.763 14.600", "Si -1.914 1.912 15.961", "Si -1.913 3.837 17.321", "Si 0.317 7.688 7.872", "Si -0.027 9.613 9.159", "Si 1.900 5.764 10.519", "Si 1.938 7.688 11.879", "Si -3.836 7.688 13.239", "Si -3.838 9.612 14.600", "Si -1.914 5.762 15.961", "Si -1.913 7.687 17.322", "H -2.058 3.840 7.670", "H -4.098 3.837 6.500", "H -4.095 7.688 6.501", "H -2.058 7.689 7.674", "H -5.907 3.838 7.671", "H 3.602 7.690 6.502", "H -0.246 3.837 6.502", "H 1.794 3.838 7.672", "H 1.790 7.686 7.668", "H -0.251 7.690 6.500", "Si 0.012 7.686 18.684", "Si 0.012 9.612 20.044", "Si 1.936 5.760 21.405", "Si 1.936 7.684 22.766", "Si -3.835 7.686 24.127", "Si -3.837 9.610 25.489", "Si -1.905 5.751 26.850", "Si -1.908 7.671 28.208", "Si 0.021 3.839 29.586", "Si -3.837 3.837 18.683", "Si -3.837 5.761 20.044", "Si -1.913 1.911 21.406", "Si -1.912 3.836 22.767", "Si -3.840 11.534 24.127", "Si 0.008 1.909 25.487", "Si -1.916 9.605 26.854", "Si -5.755 3.841 28.201", "Si 0.012 7.683 29.579", "Si -3.838 7.686 18.683", "Si -3.838 9.611 20.044", "Si -1.913 5.761 21.406", "Si -1.911 7.687 22.766", "Si 0.015 3.834 24.127", "Si 0.018 5.758 25.489", "Si -5.761 5.760 26.838", "Si -5.768 7.680 28.202", "Si -3.844 3.828 29.583", "Si -3.838 11.536 18.683", "Si 0.012 1.912 20.044", "Si -1.912 9.611 21.405", "Si -5.764 3.837 22.766", "Si 0.012 7.685 24.130", "Si 0.008 9.612 25.489", "Si 1.941 5.765 26.854", "Si 1.934 7.698 28.210", "Si -3.843 7.651 29.551", "Si 0.011 3.836 18.683", "Si 0.012 5.761 20.044", "Si -5.762 5.761 21.404", "Si -5.760 7.684 22.766", "Si -3.839 3.836 24.126", "Si -3.831 5.761 25.487", "Si -1.919 1.918 26.850", "Si -1.911 3.834 28.227", "Si -7.679 3.871 29.552", "Si 0.011 5.763 30.950", "Si -5.757 5.755 32.384", "Si -5.655 7.774 33.661", "Si -3.944 3.662 35.020", "Si -4.582 5.644 36.228", "Si 0.014 9.603 30.949", "Si 1.999 5.780 32.226", "Si 2.007 7.657 33.621", "Si -3.801 7.712 35.158", "Si -3.839 9.612 36.748", "Si -3.857 5.744 30.957", "Si -1.898 1.907 32.310", "Si -1.922 3.835 33.662", "Si 3.833 7.658 35.160", "Si 0.685 2.072 36.230", "Si -3.834 9.611 30.833", "Si -1.931 5.760 32.307", "Si -1.978 7.708 33.617", "Si 0.112 4.029 34.951", "Si -0.353 5.997 36.362", "Si 0.034 1.926 30.965", "Si -1.970 9.592 32.232", "Si -5.851 3.742 33.677", "Si 0.014 7.683 34.804", "Si 0.394 9.356 36.374", "Ti -2.752 6.849 37.665", "Ti -5.762 5.777 38.760", "Si 1.625 6.012 37.725", "Si -0.051 3.373 38.125", "Si -2.544 2.439 38.929", "Si -1.269 5.300 38.936", "Ti -4.808 2.893 40.024", "Ti -3.836 9.631 41.186", "Si -0.351 2.052 40.127", "Si 2.253 7.442 40.070", "Si -0.561 6.504 41.273", "Si 0.587 8.920 41.274", "Ti -2.869 6.760 42.425", "Si 1.619 6.043 42.448", "Si 0.325 3.584 42.434", "Ti -1.080 0.867 37.678", "Ti 0.019 7.718 38.804", "Si -3.754 4.366 38.090", "Si -1.603 9.394 37.723", "Si -4.512 8.205 38.916", "Si -3.165 11.054 38.918", "Ti 0.992 4.835 40.039", "Ti -1.911 3.861 41.201", "Si -2.228 7.977 40.060", "Si -3.476 5.657 40.122", "Si -6.337 4.548 41.267", "Si -5.185 7.016 41.266", "Ti -0.953 0.960 42.428", "Si -4.145 4.136 42.434", "Si -1.593 9.377 42.445", "Ti -1.884 3.823 36.472", "Ti -5.761 5.784 43.600", "Si -2.524 2.618 43.611", "Si -1.297 5.104 43.611", "Ti -4.798 2.901 44.789", "Ti -3.836 9.634 45.983", "Si -0.323 2.212 44.799", "Si 2.271 7.431 44.808", "Si -0.603 6.457 45.992", "Si 0.631 8.962 45.993", "Ti -2.872 6.744 47.177", "Ti -5.760 5.784 48.353", "Si 1.600 6.068 47.183", "Si 0.354 3.576 47.178", "Si -2.526 2.635 48.361", "Si -1.295 5.084 48.361", "Ti -4.799 2.898 49.555", "Ti -3.835 9.633 50.735", "Si -0.326 2.189 49.562", "Si 2.277 7.450 49.563", "Si -0.602 6.476 50.767", "Si 0.631 8.942 50.768", "Ti -2.873 6.745 51.897", "Ti -5.760 5.783 53.086", "Si 1.596 6.060 51.897", "Si 0.357 3.582 51.898", "Si -2.529 2.619 53.086", "Si -1.290 5.097 53.085", "Ti 0.013 7.712 43.602", "Si -4.449 8.388 43.618", "Si -3.224 10.879 43.618", "Ti 0.976 4.818 44.790", "Ti -1.911 3.860 45.987", "Si -2.244 7.988 44.808", "Si -3.498 5.507 44.798", "Si -6.380 4.536 45.990", "Si -5.141 7.033 45.989", "Ti -0.950 0.975 47.177", "Ti 0.014 7.709 48.352", "Si -4.176 4.143 47.178", "Si -1.573 9.350 47.183", "Si -4.449 8.405 48.363", "Si -3.222 10.862 48.363", "Ti 0.977 4.819 49.555", "Ti -1.911 3.859 50.736", "Si -2.249 7.967 49.563", "Si -3.495 5.529 49.562", "Si -6.375 4.555 50.769", "Si -5.145 7.012 50.770", "Ti -0.948 0.971 51.897", "Ti 0.014 7.708 53.086", "Si -4.179 4.135 51.897", "Si -1.568 9.356 51.898", "Si -4.454 8.393 53.086", "Si -3.215 10.872 53.085"], "doped": ["Si -3.531 3.839 7.926", "Si -3.879 5.763 9.212", "Si -1.948 1.902 10.573", "Si -1.911 3.825 11.933", "Si -3.835 11.515 13.294", "Si 0.012 1.888 14.655", "Si -1.912 9.579 16.016", "Si -5.761 3.801 17.378", "Si -3.531 7.689 7.928", "Si -3.879 9.614 9.213", "Si -1.949 5.752 10.572", "Si -1.911 7.674 11.932", "Si 0.015 3.816 13.294", "Si 0.012 5.738 14.655", "Si -5.762 5.729 16.017", "Si -5.761 7.651 17.378", "Si -7.380 3.839 7.928", "Si -0.028 1.913 9.214", "Si -1.948 9.602 10.572", "Si -5.760 3.824 11.933", "Si 0.014 7.665 13.293", "Si 0.012 9.587 14.655", "Si 1.937 5.729 16.017", "Si 1.938 7.651 17.378", "Si 0.321 3.838 7.928", "Si -0.029 5.763 9.212", "Si -5.798 5.752 10.573", "Si -5.760 7.674 11.933", "Si -3.835 3.816 13.294", "Si -3.837 5.738 14.655", "Si -1.912 1.879 16.016", "Si -1.911 3.801 17.377", "Si 0.317 7.688 7.925", "Si -0.027 9.613 9.212", "Si 1.900 5.753 10.573", "Si 1.939 7.674 11.933", "Si -3.835 7.666 13.293", "Si -3.837 9.587 14.655", "Si -1.912 5.729 16.016", "Si -1.911 7.651 17.378", "H -2.058 3.840 7.723", "H -4.098 3.837 6.553", "H -4.095 7.688 6.554", "H -2.058 7.689 7.727", "H -5.907 3.838 7.724", "H 3.602 7.690 6.555", "H -0.246 3.837 6.555", "H 1.794 3.838 7.725", "H 1.790 7.686 7.721", "H -0.251 7.690 6.553", "Si 0.014 7.642 18.740", "Si 0.015 9.565 20.101", "Si 1.940 5.705 21.463", "Si 1.939 7.627 22.824", "Si -3.831 7.622 24.187", "Si -3.834 9.544 25.550", "Si -1.898 5.675 26.914", "Si -1.903 7.592 28.276", "Si 0.038 3.740 29.628", "Si -3.835 3.793 18.739", "Si -3.834 5.715 20.101", "Si -1.909 1.856 21.463", "Si -1.908 3.777 22.825", "Si -3.836 11.469 24.185", "Si 0.013 1.841 25.546", "Si -1.913 9.527 26.915", "Si -5.747 3.759 28.263", "Si 0.016 7.615 29.652", "Si -3.835 7.643 18.740", "Si -3.835 9.565 20.102", "Si -1.910 5.706 21.464", "Si -1.908 7.630 22.825", "Si 0.019 3.769 24.185", "Si 0.022 5.688 25.549", "Si -5.751 5.678 26.892", "Si -5.754 7.595 28.251", "Si -3.840 3.738 29.658", "Si -3.835 11.492 18.739", "Si 0.015 1.865 20.100", "Si -1.909 9.557 21.463", "Si -5.760 3.781 22.823", "Si 0.016 7.618 24.188", "Si 0.010 9.543 25.547", "Si 1.944 5.691 26.915", "Si 1.931 7.627 28.269", "Si -3.840 7.555 29.618", "Si 0.013 3.793 18.739", "Si 0.014 5.714 20.102", "Si -5.759 5.707 21.461", "Si -5.756 7.627 22.824", "Si -3.834 3.770 24.184", "Si -3.822 5.692 25.544", "Si -1.917 1.845 26.906", "Si -1.909 3.754 28.291", "Si -7.678 3.784 29.602", "Si 0.037 5.664 30.976", "Si -5.779 5.638 32.472", "Si -5.685 7.678 33.705", "Si -3.911 3.492 34.986", "Si -4.461 5.455 36.238", "Si 0.016 9.528 31.052", "Si 2.007 5.680 32.272", "Si 2.029 7.537 33.683", "Si -3.762 7.419 35.081", "Si -3.735 9.206 36.633", "Si -3.865 5.646 31.038", "Si -1.862 1.805 32.390", "Si -1.874 3.747 33.730", "Si 3.673 7.469 35.431", "Si 0.820 1.963 36.274", "Si -3.829 9.523 30.881", "Si -1.892 5.637 32.322", "Si -1.947 7.590 33.596", "Si 0.161 3.957 35.118", "Si -0.319 6.036 36.430", "Si 0.045 1.830 31.015", "Si -1.998 9.541 32.314", "Si -5.958 3.658 33.838", "Si 0.021 7.642 34.808", "Si 0.507 9.265 36.411", "Ti -2.731 6.814 37.669", "Ti -5.720 5.833 38.769", "Si 1.813 6.205 37.658", "Si 0.089 3.438 37.982", "Si -2.535 2.482 39.001", "Si -1.265 5.234 38.943", "Ti -4.844 2.895 40.018", "Ti -3.837 9.677 41.165", "Si -0.308 2.166 40.104", "Si 2.253 7.482 40.055", "Si -0.557 6.523 41.278", "Si 0.590 8.949 41.268", "Ti -2.869 6.790 42.432", "Si 1.623 6.071 42.444", "Si 0.332 3.626 42.434", "W -1.064 0.990 37.725", "Ti -0.002 7.693 38.813", "Si -3.710 4.374 38.218", "Si -1.583 9.368 37.697", "Si -4.490 8.270 38.864", "Si -3.195 11.080 38.885", "Ti 1.018 4.885 40.018", "Ti -1.913 3.885 41.213", "Si -2.224 8.000 40.060", "Si -3.444 5.727 40.160", "Si -6.350 4.581 41.245", "Si -5.188 7.055 41.260", "Ti -0.947 1.000 42.414", "Si -4.158 4.158 42.429", "Si -1.602 9.402 42.444", "Ti -1.926 3.879 36.530", "Ti -5.762 5.812 43.591", "Si -2.526 2.643 43.608", "Si -1.296 5.128 43.613", "Ti -4.799 2.924 44.784", "Ti -3.837 9.659 45.980", "Si -0.323 2.236 44.793", "Si 2.272 7.459 44.800", "Si -0.604 6.476 45.991", "Si 0.631 8.983 45.989", "Ti -2.873 6.759 47.175", "Ti -5.760 5.802 48.350", "Si 1.601 6.088 47.179", "Si 0.354 3.591 47.174", "Si -2.525 2.649 48.357", "Si -1.293 5.099 48.360", "Ti -4.798 2.905 49.554", "Ti -3.836 9.642 50.733", "Si -0.325 2.200 49.560", "Si 2.277 7.460 49.559", "Si -0.601 6.483 50.765", "Si 0.632 8.950 50.768", "Ti -2.873 6.745 51.897", "Ti -5.760 5.783 53.086", "Si 1.596 6.060 51.897", "Si 0.357 3.582 51.898", "Si -2.529 2.619 53.086", "Si -1.290 5.097 53.085", "Ti 0.014 7.736 43.596", "Si -4.448 8.420 43.613", "Si -3.223 10.919 43.611", "Ti 0.980 4.845 44.787", "Ti -1.912 3.881 45.986", "Si -2.246 8.009 44.804", "Si -3.502 5.529 44.794", "Si -6.379 4.558 45.985", "Si -5.141 7.056 45.986", "Ti -0.948 0.990 47.174", "Ti 0.013 7.726 48.349", "Si -4.178 4.160 47.175", "Si -1.574 9.365 47.178", "Si -4.450 8.421 48.358", "Si -3.220 10.879 48.361", "Ti 0.979 4.828 49.554", "Ti -1.911 3.867 50.733", "Si -2.250 7.975 49.561", "Si -3.497 5.536 49.559", "Si -6.374 4.563 50.767", "Si -5.143 7.021 50.770", "Ti -0.948 0.971 51.897", "Ti 0.014 7.708 53.086", "Si -4.179 4.135 51.897", "Si -1.568 9.356 51.898", "Si -4.454 8.393 53.086", "Si -3.215 10.872 53.085"]}, "run_times": ["r²SCAN relaxation in our DFT code, 19 runs (205 to 206 atoms): 289 to 1,155 s each on 16 vCPUs (AMD EPYC).", "search of the dopant's sites with the learned potential PET-MAD (205 atoms): 978 s on 16 vCPUs (AMD EPYC).", "r²SCAN single point in our DFT code, 16 runs (2 to 206 atoms): 3 to 751 s each on 16 vCPUs (AMD EPYC, Intel Xeon).", "run in our DFT code that needed a larger machine (206 atoms): 531 s on 16 vCPUs (AMD EPYC).", "r²SCAN single point in our DFT code, 4 runs (206 to 410 atoms): 261 to 559 s each on 32 vCPUs (AMD EPYC).", "HSE06 single point in our DFT code, 6 runs (205 atoms): 209 to 555 s each on 32 vCPUs (AMD EPYC).", "r²SCAN relaxation in our DFT code, 3 runs (410 atoms): 339 to 446 s each on 32 vCPUs (AMD EPYC).", "r²SCAN band edges of a bulk crystal in our DFT code, 2 runs (2 atoms): 5 s each on 16 vCPUs (AMD EPYC).", "HSE06 band edges of a bulk crystal in our DFT code (2 atoms): 7 s on 16 vCPUs (AMD EPYC)."]}